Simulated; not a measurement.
{"series": "Splitting the dimer of M(OEt)3, in the gas", "what_changes": "the central atom, M", "about": "These values are gathered from the members' own records, and the series may have further members that aren't given here. A pair of members is compared in the methods that have both. The methods disagree on it if two put it in opposite orders, each by more than any stated margin, and it's otherwise too close to tell if one is within that margin. Signs are counted likewise. A percentage is null where the mean size is within the margin. Agreement between methods doesn't show that they're right.", "quantities": [{"quantity": "the reaction's enthalpy at 298 K, in kJ/mol", "methods_and_checks": ["Single points, in Gaussian bases, on PBE0-D3(BJ) structures, with shared vibrational and spin–orbit terms. CCSD(T) is in a triple-zeta basis, with MP2's correction to quadruple zeta. A member may never have been made. The check that follows covers only the members that are marked as within it. On 20 measured enthalpies of splitting dimers (halides of Li, Na, K, Al, Ga, In, Sn and Fe, and Al2Me6), ωB97M-V is off by a mean of 5 kJ/mol (3.1%), and passes the marks that were set beforehand."], "members": [{"member": "Sc(OEt)3", "note": "The dimer is bridged by 2 OEt.", "ωB97M-V": 270.2, "PBE0-D3(BJ)": 264.6, "r²SCAN-D4": 261.3, "ωB97M(2)": 277.6}, {"member": "Y(OEt)3", "note": "The dimer is bridged by 2 OEt.", "ωB97M-V": 273.4, "PBE0-D3(BJ)": 265.5, "r²SCAN-D4": 268.0, "ωB97M(2)": 275.7}, {"member": "La(OEt)3", "note": "The dimer is bridged by 2 OEt.", "ωB97M-V": 224.7, "PBE0-D3(BJ)": 209.8, "r²SCAN-D4": 204.8, "ωB97M(2)": 229.6}, {"member": "Lu(OEt)3", "note": "The dimer is bridged by 2 OEt.", "ωB97M-V": 302.2, "PBE0-D3(BJ)": 294.0, "r²SCAN-D4": 303.4, "ωB97M(2)": 306.9}, {"member": "B(OEt)3", "note": "The lowest dimer found is a loose pair, with no bonded bridge.", "ωB97M-V": 31.8, "PBE0-D3(BJ)": 27.8, "r²SCAN-D4": 29.0, "ωB97M(2)": 28.3}, {"member": "Al(OEt)3", "note": "The dimer is bridged by 2 OEt.", "ωB97M-V": 281.3, "PBE0-D3(BJ)": 279.7, "r²SCAN-D4": 281.2, "ωB97M(2)": 274.3}, {"member": "Ga(OEt)3", "note": "The dimer is bridged by 2 OEt.", "ωB97M-V": 212.3, "PBE0-D3(BJ)": 203.5, "r²SCAN-D4": 207.3, "ωB97M(2)": 208.2}, {"member": "In(OEt)3", "note": "The dimer is bridged by 2 OEt.", "ωB97M-V": 237.1, "PBE0-D3(BJ)": 220.6, "r²SCAN-D4": 224.9, "ωB97M(2)": 232.4}, {"member": "Sb(OEt)3", "note": "The dimer is bridged by 2 OEt.", "ωB97M-V": 66.9, "PBE0-D3(BJ)": 62.2, "r²SCAN-D4": 60.7, "ωB97M(2)": 63.1}, {"member": "Bi(OEt)3", "note": "The dimer is bridged by 2 OEt.", "ωB97M-V": 92.1, "PBE0-D3(BJ)": 85.8, "r²SCAN-D4": 85.5, "ωB97M(2)": 90.2}], "agreement": {"margin": 4.0, "all methods": {"on_each_member's_sign": {"agree": 10, "disagree": 0}, "on_each_pair's_order": {"agree": 40, "disagree": 0, "too_close_to_tell": 5}}, "PBE0-D3(BJ) against ωB97M-V": {"on_each_member's_sign": {"agree": 10, "disagree": 0}, "on_each_pair's_order": {"agree": 44, "disagree": 0, "too_close_to_tell": 1}, "mean_difference": -7.85, "mean_absolute_difference_as_percent_of_the_mean_size": 3.9, "mean_absolute_difference_in_changes_between_members_as_percent_of_their_mean_size": 4.8}, "r²SCAN-D4 against ωB97M-V": {"on_each_member's_sign": {"agree": 10, "disagree": 0}, "on_each_pair's_order": {"agree": 43, "disagree": 0, "too_close_to_tell": 2}, "mean_difference": -6.59, "mean_absolute_difference_as_percent_of_the_mean_size": 3.4, "mean_absolute_difference_in_changes_between_members_as_percent_of_their_mean_size": 6.2}, "ωB97M(2) against ωB97M-V": {"on_each_member's_sign": {"agree": 10, "disagree": 0}, "on_each_pair's_order": {"agree": 41, "disagree": 0, "too_close_to_tell": 4}, "mean_difference": -0.57, "mean_absolute_difference_as_percent_of_the_mean_size": 2.2, "mean_absolute_difference_in_changes_between_members_as_percent_of_their_mean_size": 5.2}}}]}